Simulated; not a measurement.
{"formula": "Y7Au2Te2", "space_group": "Imm2", "property": "surface energy and work function", "of": {"face": "(1 0 0)", "termination": "Y7Au2Te2, with Y7Au2Te2 at 2.03 Å beneath it as cut"}, "method": {"name": "r²SCAN on a slab", "program": "dft", "known_error": "In our r²SCAN tests on four faces of Fe and Ni, work functions were 0.25 to 1.0 eV too low, and Fe's mean surface energy matched measurement; other magnets' are untested."}, "notes": ["Those differ slightly, which adds to the error of any difference between the runs, and can by itself fail a check.", "The slab was started in the crystal's magnetic order, and no other was tried at the face.", "The surface stress is rough: in our test on one face of a metal, it went from 0.8 to 1.9 N/m with the mesh and the thickness.", "The slab is bare and stoichiometric. A learned potential (PET-OMat) chose its cut and starting positions, from which r²SCAN relaxed it. A reconstruction may have been missed, and no other thickness was tried.", "The values leave out spin–orbit coupling."], "caution": "The crystal's structure or ground state is in some doubt; see the notes after the results.", "values": {"surface_energy_J_per_m2": 1.08, "work_function_eV": 3.09, "tensile_surface_stress_averaged_over_directions_N_per_m": 1.0, "outer_atoms_move_out_from_slab_middle_A": {"Y": {"least": -0.24, "greatest": -0.06}, "Au": -0.2, "Te": {"least": 0.01, "greatest": 0.18}}}, "structure": {"cell": {"a": 4.055, "b": 15.596, "c": 9.824}, "sites": [["Y", "2a", 0, 0, 0], ["Y", "4d", 0, 0.1252, 0.4123], ["Y", "4d", 0, 0.3153, 0.6193], ["Y", "4d", 0, 0.3589, 0.261], ["Au", "4d", 0, 0.2383, 0.9219], ["Te", "2a", 0, 0, 0.6624], ["Te", "2b", 0, 0.5, 0.7567]], "relaxed_in": "r²SCAN", "starting_structure": "a calculated one from the Materials Cloud three-dimensional crystals database, as copied in the data set Massive Atomic Diversity", "slab": {"atoms": 66, "thickness_A": 12.2, "surface_cell": {"a": 9.82, "b": 15.6, "gamma": 90.0}}}, "ground_state": {"method": "r²SCAN", "program": "dft", "energy_above_hull_meV_per_atom": 0, "magnetic_order": "ferromagnetic", "kind_of_order_is_decided_in_this_method": false}, "notes_on_the_results": {"notes": ["The cut breaks 11.7 Y–Y (3.64 to 4.06 Å), 7.8 Y–Au (2.93 to 2.98 Å) and 6.5 Y–Te (3.14 to 3.24 Å) bonds per nm², for the two new faces together.", "The remaining notes are on the crystal's structure and ground state.", "Learned potentials relaxed some other structures of this formula and put them higher, and DFT didn't calculate them, so one may still be lower.", "The magnetic order is undecided, since a rougher run with opposed spins, which are slight within the atomic spheres, ended near or below parallel spins and wasn't followed up. DFT often gives a metal weak moments that the real one lacks, so this one's may not be real."]}, "run_times": {"this_property": ["The learned potential PET-OMat, first guess at the structure, which DFT may not use (11 atoms): 10 s on 4 vCPUs (AMD EPYC).", "The learned potential PET-OMat, screening and relaxations of candidate slabs, 3 runs (at most 96 atoms): from 35 s (1 face) to 3.4 min (15 faces) on 16 vCPUs (AMD EPYC), summing to 4.8 min.", "r²SCAN relaxation in a fixed cell, 3 runs (spin-polarised, cell with vacuum): from 4.5 min (22 atoms, 36 k-points, 4 steps) to 14 min (44 atoms, 18 k-points, 6 steps) on 16 vCPUs (AMD EPYC), summing to 28 min.", "r²SCAN single point, 6 runs (spin-polarised): from 4.4 min (11 atoms, 672 k-points) to 9.4 min (44 atoms, 42 k-points, cell with vacuum) on 16 vCPUs (AMD EPYC), summing to 43 min.", "r²SCAN relaxation in a fixed cell, with its SCF unconverged (66 atoms, 12 k-points, spin-polarised, cell with vacuum, 1 step): 4.1 h on 16 vCPUs (AMD EPYC).", "r²SCAN relaxation in a fixed cell (66 atoms, 12 k-points, spin-polarised, cell with vacuum, 5 steps): 4.4 h on 32 vCPUs (Intel Xeon).", "r²SCAN single point, 2 runs (spin-polarised): 4.9 min (11 atoms, 768 k-points) and 11 min (66 atoms, 24 k-points, cell with vacuum) on 16 vCPUs (AMD EPYC).", "Together these used 231 vCPU-hours.", "These runs were for 4 cuts of its faces together."]}}